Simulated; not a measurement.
{"material": "amorphous Sm₀.₉Ti₀.₁O₁.₅₅ on Si", "family": "amorphous insulators on silicon, germanium and other cubic channels", "design": {"channel": "Si", "host": "Sm", "guest": "Ti", "share": 0.1, "nitrogen": 0}, "what": "one cell of amorphous Sm₀.₉Ti₀.₁O₁.₅₅", "formula": "Sm34Ti4O59", "method": "Quenched from the melt with the learned potential PET-MAD, which also gave the vibrations, and relaxed with its cell in r²SCAN (our DFT code). The gap with vibrations is from one snapshot, so its difference from the gap at rest is noisy. A gap is at Γ. It passes over one filled level for every 20 anions, and up to as many empty ones that are spread over fewer than ten atoms. The optical permittivity is from r²SCAN in VASP.", "check_against_measurements": {"summary": "This method failed its check, against internal photoemission from one group on 12 channels and photoemission from seven groups on silicon. Between channels, a change in the insulator's conduction edge over the channel's valence edge was 0.68 eV off (root mean square), where 0.5 was allowed and predicting no change gives 0.70. A change of insulator was 0.69 eV off for electrons, against 0.64, and 0.87 for holes, against 0.92. Without silica, both were about twice as far off as predicting no change. Against internal photoemission, the conduction edges of insulators other than silica lay 0.5 eV too low on silicon, on average, and 0.5 eV too high on germanium. Barriers for holes were 0.7 eV too high on average, and Al₂O₃'s and HfO₂'s on silicon 0.9 to 2.3 eV too high. Nine of the alloy channels weren't compared, SiGe among them. The channel's gap, which the barrier for electrons subtracts, is unchecked, as are the density, the permittivity and the bonds.", "properties": {}}, "known_limit": "Where our DFT code holds a lanthanide's 4f shell in the core, it uses pslibrary's PAW files with an added f projector. That projector was set by agreement with VASP, so a repeat in VASP isn't wholly independent.", "caveats": ["The learned potential treated Sm as Y. DFT has Sm with its 4f shell in the core, so the edges leave out any 4f levels.", "By our own rule, a cell is partly crystallised if its cations' strongest Bragg peak is over half a perfect crystal's. Glassy ones have 0.15 to 0.4 of it, and some lie between.", "The hybrid's gaps of these glasses can miss those of real films by about 2 eV either way. Silica's is 9.9 eV against a measured 8.9 (Afanas'ev and Stesmans, 2000)."], "quench_ps": 13.8, "partly_crystallised": false, "density_g_cm3": 6.617, "optical_permittivity_zz": 3.978, "gap_ev": {"r2scan": 3.687, "hse06": 4.73, "dielectric_dependent_pbe0": 5.479, "dielectric_dependent_pbe0_with_vibrations": 5.274}, "cations": {"Sm": {"anions_around": 6.147, "median_bond_angstrom": 2.355}, "Ti": {"anions_around": 5.25, "median_bond_angstrom": 1.969}}, "largest_force_left_ev_angstrom": 0.022, "structure_from_learned_potential": {"lattice_angstrom": [[11.341, 0.0, 0.0], [0.0, 11.341, 0.0], [0.0, 0.0, 11.341]], "sites_fractional": [["O", 0.4472, 0.7201, 0.1678], ["Sm", 0.0229, 0.2625, 0.9514], ["O", 0.6332, 0.411, 0.8254], ["O", 0.1753, 0.7124, 0.1165], ["Sm", 0.6411, 0.9916, 0.2685], ["Sm", 0.1944, 0.0638, 0.5021], ["O", 0.9523, 0.2131, 0.7807], ["Sm", 0.9152, 0.5468, 0.4586], ["O", 0.7761, 0.1256, 0.5847], ["O", 0.0395, 0.0672, 0.0115], ["Sm", 0.7389, 0.2749, 0.4259], ["O", 0.4097, 0.2148, 0.0871], ["O", 0.3503, 0.4081, 0.6162], ["O", 0.5201, 0.0965, 0.6235], ["O", 0.4504, 0.1801, 0.83], ["Sm", 0.8134, 0.4265, 0.1656], ["Sm", 0.2725, 0.3799, 0.0628], ["Sm", 0.5239, 0.5137, 0.9576], ["O", 0.953, 0.9344, 0.6377], ["Sm", 0.3033, 0.3064, 0.7791], ["O", 0.5823, 0.6144, 0.6413], ["O", 0.2344, 0.9487, 0.1841], ["Ti", 0.0704, 0.5855, 0.0936], ["Sm", 0.3788, 0.0056, 0.7419], ["O", 0.9966, 0.6783, 0.964], ["O", 0.073, 0.9408, 0.4248], ["O", 0.5911, 0.3296, 0.5513], ["O", 0.2082, 0.2405, 0.9286], ["O", 0.6948, 0.561, 0.0745], ["Sm", 0.6105, 0.2383, 0.7326], ["Ti", 0.2185, 0.499, 0.5744], ["O", 0.8817, 0.2701, 0.0815], ["Sm", 0.6077, 0.6325, 0.237], ["O", 0.4354, 0.4741, 0.1442], ["O", 0.129, 0.4116, 0.7173], ["O", 0.8261, 0.1192, 0.3146], ["O", 0.4963, 0.6355, 0.3878], ["O", 0.8305, 0.4034, 0.5727], ["O", 0.7699, 0.6377, 0.364], ["Sm", 0.392, 0.8255, 0.0207], ["Sm", 0.0744, 0.874, 0.9515], ["Sm", 0.3994, 0.7675, 0.5056], ["Sm", 0.9095, 0.0336, 0.468], ["O", 0.3956, 0.3602, 0.3764], ["O", 0.0907, 0.4652, 0.9798], ["O", 0.1899, 0.6358, 0.6522], ["Sm", 0.8412, 0.0523, 0.7736], ["O", 0.9225, 0.6108, 0.6688], ["Sm", 0.7319, 0.5222, 0.711], ["Sm", 0.4355, 0.21, 0.4942], ["O", 0.5011, 0.9061, 0.3959], ["O", 0.6979, 0.1332, 0.8598], ["O", 0.927, 0.593, 0.164], ["O", 0.6629, 0.3988, 0.2828], ["O", 0.1662, 0.4925, 0.2078], ["O", 0.4664, 0.6861, 0.9123], ["O", 0.2585, 0.9467, 0.9247], ["Sm", 0.8802, 0.0793, 0.1309], ["Sm", 0.0784, 0.5853, 0.8028], ["O", 0.7697, 0.8965, 0.4122], ["O", 0.8798, 0.8941, 0.9138], ["O", 0.9844, 0.7249, 0.4009], ["Sm", 0.2399, 0.1004, 0.0623], ["O", 0.2881, 0.8025, 0.3516], ["O", 0.3302, 0.0804, 0.3714], ["Ti", 0.369, 0.943, 0.2891], ["O", 0.4663, 0.9739, 0.1597], ["Sm", 0.0882, 0.3313, 0.3182], ["Sm", 0.9937, 0.309, 0.6226], ["O", 0.2998, 0.5837, 0.4643], ["Ti", 0.836, 0.7795, 0.3193], ["O", 0.6966, 0.058, 0.1036], ["O", 0.485, 0.8619, 0.6468], ["O", 0.9073, 0.39, 0.3327], ["Sm", 0.3278, 0.607, 0.264], ["O", 0.9319, 0.8656, 0.1942], ["Sm", 0.5505, 0.0928, 0.9826], ["O", 0.1515, 0.2454, 0.1634], ["Sm", 0.0968, 0.8059, 0.5859], ["O", 0.045, 0.1924, 0.4747], ["O", 0.0744, 0.7865, 0.7804], ["O", 0.721, 0.8925, 0.7076], ["O", 0.2864, 0.1598, 0.6369], ["Sm", 0.107, 0.8304, 0.2711], ["Sm", 0.5004, 0.3055, 0.2334], ["Sm", 0.5784, 0.7721, 0.7849], ["Sm", 0.8161, 0.7203, 0.0338], ["O", 0.5039, 0.9286, 0.8937], ["Sm", 0.4908, 0.4908, 0.5103], ["O", 0.7424, 0.6732, 0.8478], ["O", 0.716, 0.7921, 0.1979], ["O", 0.5799, 0.1618, 0.3589], ["O", 0.3568, 0.4409, 0.9041], ["Sm", 0.6295, 0.9623, 0.5573], ["O", 0.2567, 0.9051, 0.5979], ["Sm", 0.8744, 0.7852, 0.7521], ["O", 0.0902, 0.4462, 0.4843]]}, "structure_after_r2scan": {"lattice_angstrom": [[11.817, 0.152, -0.134], [0.152, 11.471, -0.158], [-0.134, -0.158, 11.571]], "sites_fractional": [["O", 0.4273, 0.7531, 0.1913], ["Sm", 0.03, 0.2558, 0.9613], ["O", 0.6346, 0.4082, 0.8229], ["O", 0.1598, 0.7133, 0.1012], ["Sm", 0.6363, 0.9947, 0.2685], ["Sm", 0.2015, 0.0595, 0.4833], ["O", 0.9563, 0.2169, 0.7823], ["Sm", 0.9131, 0.5517, 0.4644], ["O", 0.7712, 0.1194, 0.5935], ["O", 0.0437, 0.0663, 0.021], ["Sm", 0.7383, 0.2779, 0.4237], ["O", 0.4137, 0.2259, 0.0805], ["O", 0.3463, 0.405, 0.6105], ["O", 0.5185, 0.0934, 0.6143], ["O", 0.4563, 0.1835, 0.8211], ["Sm", 0.8121, 0.4323, 0.1687], ["Sm", 0.273, 0.3855, 0.0613], ["Sm", 0.525, 0.5077, 0.9565], ["O", 0.9494, 0.9281, 0.6413], ["Sm", 0.3029, 0.3043, 0.7763], ["O", 0.5867, 0.6143, 0.6463], ["O", 0.2325, 0.9324, 0.1787], ["Ti", 0.0646, 0.5855, 0.087], ["Sm", 0.3793, 0.0074, 0.7353], ["O", 0.9872, 0.6722, 0.9585], ["O", 0.0709, 0.9361, 0.4295], ["O", 0.5897, 0.3272, 0.547], ["O", 0.215, 0.2362, 0.9296], ["O", 0.6897, 0.5656, 0.078], ["Sm", 0.6144, 0.2317, 0.7257], ["Ti", 0.2192, 0.4992, 0.5728], ["O", 0.8901, 0.2687, 0.0933], ["Sm", 0.5995, 0.6473, 0.2368], ["O", 0.4383, 0.4911, 0.1441], ["O", 0.1373, 0.4105, 0.7078], ["O", 0.8175, 0.1143, 0.3164], ["O", 0.4914, 0.6276, 0.3873], ["O", 0.8311, 0.4004, 0.5718], ["O", 0.769, 0.6408, 0.3551], ["Sm", 0.3878, 0.8297, 0.015], ["Sm", 0.0819, 0.8718, 0.9648], ["Sm", 0.3987, 0.7699, 0.5063], ["Sm", 0.9086, 0.0313, 0.4717], ["O", 0.393, 0.3666, 0.3678], ["O", 0.0923, 0.4629, 0.9795], ["O", 0.1919, 0.6331, 0.6554], ["Sm", 0.8477, 0.0536, 0.7798], ["O", 0.9293, 0.6013, 0.6746], ["Sm", 0.7357, 0.5168, 0.7152], ["Sm", 0.4324, 0.2073, 0.4836], ["O", 0.5004, 0.8945, 0.388], ["O", 0.6992, 0.1308, 0.8631], ["O", 0.9282, 0.5947, 0.1592], ["O", 0.6668, 0.4001, 0.2832], ["O", 0.1602, 0.5019, 0.2056], ["O", 0.4797, 0.6865, 0.9215], ["O", 0.2575, 0.9494, 0.9242], ["Sm", 0.8744, 0.0736, 0.1298], ["Sm", 0.0856, 0.5812, 0.8048], ["O", 0.7695, 0.8959, 0.4119], ["O", 0.8845, 0.8989, 0.9249], ["O", 0.9733, 0.7293, 0.4016], ["Sm", 0.2544, 0.0988, 0.0753], ["O", 0.2798, 0.8008, 0.3564], ["O", 0.3374, 0.0644, 0.3569], ["Ti", 0.3731, 0.9162, 0.2742], ["O", 0.4549, 0.98, 0.1496], ["Sm", 0.0838, 0.3362, 0.3145], ["Sm", 0.9983, 0.3093, 0.6226], ["O", 0.3, 0.5855, 0.4715], ["Ti", 0.833, 0.7807, 0.319], ["O", 0.6907, 0.0607, 0.1049], ["O", 0.4903, 0.8632, 0.6474], ["O", 0.906, 0.3955, 0.3366], ["Sm", 0.3253, 0.6033, 0.2728], ["O", 0.9235, 0.8642, 0.2007], ["Sm", 0.5487, 0.0962, 0.9793], ["O", 0.1589, 0.2513, 0.1598], ["Sm", 0.0999, 0.8075, 0.5925], ["O", 0.0446, 0.1911, 0.4681], ["O", 0.0785, 0.7866, 0.7876], ["O", 0.7241, 0.8895, 0.7146], ["O", 0.2874, 0.1579, 0.6266], ["Sm", 0.1015, 0.8226, 0.2716], ["Sm", 0.5047, 0.3145, 0.2306], ["Sm", 0.5842, 0.7729, 0.7892], ["Sm", 0.8152, 0.7221, 0.0379], ["O", 0.4981, 0.9301, 0.8911], ["Sm", 0.4876, 0.4908, 0.5187], ["O", 0.7471, 0.6708, 0.8501], ["O", 0.7122, 0.7997, 0.1992], ["O", 0.5772, 0.1685, 0.3538], ["O", 0.3516, 0.4483, 0.9021], ["Sm", 0.6352, 0.9547, 0.5591], ["O", 0.2591, 0.9051, 0.5971], ["Sm", 0.8806, 0.7808, 0.7623], ["O", 0.093, 0.4535, 0.4817]]}, "run_times": ["r²SCAN and HSE06 on the channel's crystal in our DFT code (8 atoms): 26 s on 16 vCPUs (Intel Xeon).", "melt, quench and vibrations of the glass with PET-MAD, 6 runs (97 atoms): 1,879 to 2,250 s each on 4 vCPUs (AMD EPYC).", "r²SCAN relaxation of the glass in our DFT code, 6 runs (97 atoms): 173 to 703 s each on 16 vCPUs (AMD EPYC, Intel Xeon).", "levels of the glass in our DFT code, once with HSE06 and twice with dielectric-dependent PBE0, 6 runs (97 atoms): 333 to 604 s each on 16 vCPUs (AMD EPYC, Intel Xeon).", "melt and quench of the insulator on the channel with PET-MAD, 10 runs (206 atoms): 610 to 1,361 s each on 16 vCPUs (AMD EPYC, Intel Xeon).", "r²SCAN relaxation of the stack in our DFT code, 10 runs (206 atoms): 108 to 356 s each on 16 vCPUs (AMD EPYC, Intel Xeon)."]}